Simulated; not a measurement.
{"film": "amorphous In–Ga–Zn oxide (In:Ga:Zn = 4:1:1)", "defect": "two H in an oxygen vacancy", "method": "Plane-wave PAW DFT in VASP 6.6.1, with the potentials In_d, Ga_d_GW, Zn, O and H, at 450 eV, in a periodic amorphous cell of about 72 metal atoms, made self-consistent at the one k-point (¼, ¼, ¼). Each run begins with a rough one in PBEsol, which in a charged cell gives a BRMIX warning, as it starts from neutral atoms. Every run is a single point at a structure that r²SCAN relaxed in our DFT code, in a cell that a learned potential had quenched. A defect's structure is a minimum from a search about one site. It needn't be the lowest there, nor its charge the stable one. The cell has one defect for about 100 O, and a uniform background cancels any charge. Its O are matched to the perfect film's by the least movement, which also names any vacant site, and a distance from the defect is from the nearest of that site and its H. r²SCAN and LAK are meta-GGAs, and HSE06 is a screened hybrid. A quadrupole coupling, as NMR sees it, is C_Q = eQV_zz/h, where V_zz is the largest principal value in size of the electric field gradient at the nucleus, with the atoms at rest and no spin. η is that tensor's asymmetry, from 0 to 1, and near 1 the sign of C_Q means little. Q is 2.85783 for ²H, −25.58 for ¹⁷O, 772 for ¹¹⁵In, 107 for ⁷¹Ga and 122 for ⁶⁷Zn, in mb (Pyykkö, Mol. Phys. 116, 1328, 2018), the last good to 8%. The cores are frozen, so their polarisation is left out. The atoms described are any H, any hydroxyl's O, the nearest metal to any H on metal and, where electrons are trapped, the nearby metal or pair of metals whose spheres gain most s electrons in r²SCAN. Beside an H, those must also match the metals that hold the electrons in our DFT code. If that leaves no O or no metal, the most changed one is added, which is that within 4 Å whose 1s level the defect moves most, up or down. In, Ga and Zn count as bonded to O within 2.65, 2.35 and 2.5 Å, and to H within 2.45, 2.2 and 2.25, and H to O within 1.3.", "film's_making": "The film is modelled by 7 cubic, periodic and stoichiometric cells of 174 atoms, with no surface and no hydrogen of their own. A learned potential cooled each from a melt, at 10 K/ps from 1,900 to 700 K, at no pressure. 1 more of this film's cells was dropped for beginning to crystallise. r²SCAN relaxed the cells to zero pressure, though a cube keeps a shear stress of about 1 GPa, and aged them: it put a vacancy (neutral, and +2) or a proton at each O, or a hydride beside each metal atom, relaxed, undid that and relaxed again, and kept any form that was over 0.04 eV lower with no O–O or metal–metal bond. A wider search can still find lower ones. A sputtered or ALD film isn't made so, and its structure may differ.", "known_errors": "Against PySCF's r²SCAN with all electrons in 11 small molecules, the gradients at In, Ga and Zn were on average 10 to 12% too small with the usual potentials, and 2 to 4% with semicore ones, which free the next s and p shells. With either they were about 4% too small at O, and 3% too large at H. In four cells of amorphous InGaZnO₄, semicore potentials raised In's by 10%, Ga's by 9% and Zn's by 4%. No value here is corrected for that. In five defects' cells with the usual potentials, a cutoff of 600 eV or four k-points moved an element's in r²SCAN by under 1% on average. No larger cell was tried, and no second code has repeated a film.", "lab_check": "Against seven measured couplings of Zn, Ga and O in crystalline oxides and hydroxides, r²SCAN's median miss was 20%, which misses our bar of 15%, LAK's 20% and HSE06's 18%. r²SCAN's were 20 to 26% too small at three Ga, 43% at the one Zn, and up to 17% too large at three O. With semicore potentials, which we tried afterwards, its median miss was 18%. We found none at In or H, or in a film.", "series": "Quadrupole couplings: pairs of H in oxygen vacancies in amorphous In–Ga–Zn oxide (In:Ga:Zn = 4:1:1)", "cell": {"name": "cell 5, site 103", "atoms_with_no_defect": "In48 Ga12 Zn12 O102", "side_Å": 13.17, "film's_density_g/cm³": 6.37}, "charge": "0", "hydrogen_is": "two H on metals", "metals_about_the_vacant_site_in_the_perfect_film": "In3", "atoms_within_4_Å_of_the_defect_or_described_below,_by_their_numbers_in_this_cell,_xyz_in_Å": "the vacant site: 0.55 -0.37 -0.46; H 173: 0.00 0.00 0.00; H 174: 1.25 -0.17 -1.76; In 1: 0.75 -1.84 -2.11; In 22: -0.99 -1.24 0.81; In 47: 0.98 1.58 -0.98; Zn 71: 3.15 -0.10 -3.06; O 111: 3.09 -1.58 -1.75; O 87: 2.21 1.76 -2.75; O 92: 2.41 1.20 0.48; O 100: -0.14 -2.93 -0.46; O 102: -1.48 0.41 2.18; O 93: -0.59 1.63 -2.50; O 165: -2.67 -0.19 -0.28; O 158: -0.96 -1.15 -2.97; O 144: 1.83 -0.44 -4.49; In 29: 3.45 -0.59 0.06; O 120: -0.41 2.86 -0.02; In 41: 0.53 1.19 -4.23; In 45: -2.10 1.96 0.87; In 5: -2.27 0.36 -2.29; O 140: 0.11 -2.17 2.41; O 160: 2.76 -2.29 1.13; O 94: 1.50 -3.38 -3.19; In 0: 1.12 -3.64 1.18; O 74: 4.85 0.72 -0.97; O 139: -2.58 -2.30 1.76; Zn 65: 2.40 2.51 1.85; O 116: -2.99 2.27 -1.32", "nuclei": [{"nucleus": "²H of atom 173", "is": "an H on metal", "neighbours_(and_how_many_O_each_metal_has)": "In at 1.78 Å (5 O), In at 2.10 Å (4 O); nearest O at 2.66 and 2.69 Å; H at 2.16 Å", "C_Q_MHz": {"r²SCAN": 0.072, "LAK": 0.075, "HSE06": 0.074}, "η": {"r²SCAN": 0.07, "LAK": 0.08, "HSE06": 0.07}}, {"nucleus": "²H of atom 174", "is": "an H on metal", "neighbours_(and_how_many_O_each_metal_has)": "In at 1.78 Å (4 O), In at 1.93 Å (4 O); nearest O at 2.32 and 2.37 Å; H at 2.16 Å", "C_Q_MHz": {"r²SCAN": 0.077, "LAK": 0.08, "HSE06": 0.079}, "η": {"r²SCAN": 0.12, "LAK": 0.12, "HSE06": 0.12}}, {"nucleus": "¹⁷O of atom 111", "is": "the most changed O within 4 Å", "neighbours_(and_how_many_O_each_metal_has)": "Zn at 1.97 Å (4 O), In at 2.10 Å (5 O), In at 2.10 Å (5 O), In at 2.38 Å (4 O)", "from_the_defect_Å": 2.32, "in_the_perfect_film": "Zn at 1.94 Å (4 O), In at 2.12 Å (5 O), In at 2.16 Å (5 O), In at 2.22 Å (5 O)", "moved_from_there_Å": 0.25, "in_the_perfect_film_in_r²SCAN": {"C_Q_MHz": 1.36, "η": 0.94}, "C_Q_MHz": {"r²SCAN": 3.23, "LAK": 3.04, "HSE06": 3.37}, "η": {"r²SCAN": 0.62, "LAK": 0.59, "HSE06": 0.66}}, {"nucleus": "¹¹⁵In of atom 22", "is": "the nearest metal to an H on metal", "neighbours": "O at 2.13, 2.16, 2.20, 2.25 and 2.28 Å; H at 1.78 Å; nearest metal In at 3.21 Å", "from_the_defect_Å": 1.78, "in_the_perfect_film": "O at 2.11, 2.16, 2.17, 2.17, 2.23 and 2.27 Å; nearest metal In at 3.19 Å", "moved_from_there_Å": 0.08, "in_the_perfect_film_in_r²SCAN": {"C_Q_MHz": 131, "η": 0.94}, "C_Q_MHz": {"r²SCAN": -282, "LAK": -279, "HSE06": -293}, "η": {"r²SCAN": 0.47, "LAK": 0.46, "HSE06": 0.48}}, {"nucleus": "¹¹⁵In of atom 1", "is": "the nearest metal to an H on metal", "neighbours": "O at 2.02, 2.04, 2.16 and 2.38 Å; H at 1.78 Å; nearest metal Zn at 3.11 Å", "from_the_defect_Å": 1.78, "in_the_perfect_film": "O at 2.04, 2.05, 2.11, 2.17 and 2.22 Å; nearest metal In at 3.21 Å", "moved_from_there_Å": 0.16, "in_the_perfect_film_in_r²SCAN": {"C_Q_MHz": 245, "η": 0.81}, "C_Q_MHz": {"r²SCAN": -268, "LAK": -267, "HSE06": -278}, "η": {"r²SCAN": 0.81, "LAK": 0.81, "HSE06": 0.82}}], "other_atoms_within_4_Å": {"columns": "the atom (and its neighbours), its distance from the defect in Å, C_Q in MHz in the perfect film in r²SCAN, the same here in r²SCAN, LAK and HSE06, and η here in r²SCAN", "rows": ["In 47 (4 O and 2 H, was 5 O) 1.93 166 292 287 312 0.11", "Zn 71 (4 O) 2.31 23.2 23.0 23.4 23.3 0.49", "O 87 (In3Zn) 2.37 -2.79 2.45 2.34 2.60 0.93", "O 92 (In2Zn) 2.61 6.16 6.58 6.06 6.83 0.39", "O 100 (In3Zn) 2.65 -2.19 -1.40 -1.31 -1.49 0.60", "O 102 (In4) 2.66 -1.33 -1.77 -1.68 -1.84 0.72", "O 93 (In4) 2.68 2.22 2.08 1.95 2.17 0.66", "O 165 (In3Ga) 2.69 -3.15 -2.67 -2.57 -2.73 0.68", "O 158 (In3) 2.70 2.98 4.22 3.83 4.49 0.34", "O 144 (InGaZn) 2.80 4.69 4.45 4.19 4.62 0.49", "In 29 (5 O) 2.89 -216 -146 -144 -155 0.82", "O 120 (In3Zn) 2.89 -2.72 -2.78 -2.73 -2.89 0.26", "In 41 (5 O) 2.91 192 165 163 174 0.94", "In 45 (6 O) 3.00 -220 202 202 211 0.94", "In 5 (5 O) 3.24 256 240 235 253 0.40", "O 140 (In4) 3.25 -3.11 -3.15 -2.92 -3.30 0.71", "O 160 (In2Ga) 3.33 5.85 5.95 5.53 6.19 0.36", "O 94 (In2Ga) 3.52 4.34 4.10 3.70 4.35 0.56", "In 0 (5 O) 3.70 258 257 254 271 0.35", "O 74 (In2Ga) 3.80 4.84 4.39 4.00 4.61 0.69", "O 139 (In4) 3.88 2.34 2.31 2.20 2.41 0.68", "Zn 65 (4 O) 3.93 -19.8 -18.0 -18.3 -19.1 0.55", "O 116 (In4) 3.97 2.83 2.90 2.82 2.94 0.84"]}, "run_times": ["r²SCAN ground state, with core levels and field gradients, in VASP, 2 runs (174 to 175 atoms): 583 to 772 s each on 16 vCPUs (AMD EPYC, Intel Xeon).", "LAK ground state, with core levels and field gradients, in VASP (175 atoms): 705 s on 16 vCPUs (Intel Xeon).", "HSE06 ground state, with core levels and field gradients, in VASP (175 atoms): 3,751 s on 16 vCPUs (AMD EPYC)."]}